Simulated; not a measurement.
{"material": "amorphous InLaO₃ on GaN", "family": "amorphous insulators on GaN and silicon carbide", "design": {"channel": "GaN", "host": "La", "guest": "In", "share": 0.5, "nitrogen": 0}, "what": "one cell of amorphous InLaO₃", "formula": "In20La20O60", "method": "Quenched from the melt with the learned potential PET-MAD, which also gave the vibrations, and relaxed with its cell in r²SCAN (our DFT code). The gap with vibrations is from one snapshot, so its difference from the gap at rest is noisy. A gap is at Γ. It passes over one filled level for every 20 anions, and up to as many empty ones that are spread over fewer than ten atoms. The optical permittivity is from r²SCAN in VASP.", "check_against_measurements": {"summary": "Barriers for holes were compared with 18 photoemission values from three groups, mostly of simple oxides on GaN. A change of insulator within one group's values was 0.63 eV off, against 1.03 eV for predicting no change, but among the metal oxides alone it was hardly better than predicting no change. Barriers for electrons failed the same check (1.6 eV off, no better than no change), and oxynitrides, the interface's own dipole and the other properties are unchecked.", "properties": {"barrier for holes": {"bar": "missed, with an error in a change of 0.63 eV, where 0.5 was allowed and predicting no change gives 1.03", "least_change_taken_as_resolved": "0.65 eV"}}, "failed": {"barrier for electrons": "an error in a change of 1.63 eV, against a bar of 0.50 and 1.60 for predicting no change"}}, "known_limit": "Against 12 measured cases on GaN and SiC, ten of this method's conduction edges were within about 0.8 eV, as often high as low. MgO's was about 3 eV too low, and that of an oxide of Al and Ti 1.5 eV too high. So a change in the barrier for electrons between insulators was no better than predicting none.", "caveats": ["By our own rule, a cell is partly crystallised if its cations' strongest Bragg peak is over half a perfect crystal's. Glassy ones have 0.15 to 0.4 of it, and some lie between.", "The hybrid's gaps of these glasses can miss those of real films by about 2 eV either way. Silica's is 9.9 eV against a measured 8.9 (Afanas'ev and Stesmans, 2000), and MgO's barriers on GaN are 2.3 eV for holes and 0.1 for electrons, against a measured 1.2 and 2.8 (Supardan and colleagues, 2019)."], "quench_ps": 14.1, "partly_crystallised": false, "density_g_cm3": 6.386, "optical_permittivity_zz": 4.179, "gap_ev": {"r2scan": 2.647, "hse06": 3.593, "dielectric_dependent_pbe0": 4.228, "dielectric_dependent_pbe0_with_vibrations": 3.916}, "cations": {"In": {"anions_around": 5.35, "median_bond_angstrom": 2.149}, "La": {"anions_around": 6.5, "median_bond_angstrom": 2.48}}, "largest_force_left_ev_angstrom": 0.021, "structure_from_learned_potential": {"lattice_angstrom": [[11.628, 0.0, 0.0], [0.0, 11.628, 0.0], [0.0, 0.0, 11.628]], "sites_fractional": [["La", 0.1216, 0.7442, 0.4458], ["La", 0.9332, 0.5355, 0.1823], ["O", 0.5358, 0.4663, 0.4919], ["In", 0.9436, 0.9132, 0.1948], ["In", 0.6334, 0.2847, 0.1515], ["O", 0.8275, 0.9044, 0.3292], ["La", 0.6628, 0.9923, 0.7377], ["In", 0.4118, 0.3216, 0.0214], ["O", 0.8329, 0.6175, 0.9827], ["O", 0.3201, 0.5291, 0.6684], ["La", 0.127, 0.3309, 0.4488], ["O", 0.9007, 0.3359, 0.8374], ["La", 0.0597, 0.9372, 0.7277], ["In", 0.82, 0.2502, 0.5277], ["O", 0.7834, 0.376, 0.1887], ["O", 0.6154, 0.8214, 0.364], ["O", 0.7192, 0.5995, 0.2453], ["La", 0.3486, 0.8074, 0.6948], ["O", 0.9674, 0.749, 0.1219], ["O", 0.5254, 0.3679, 0.7209], ["In", 0.5534, 0.2948, 0.5536], ["In", 0.3706, 0.5453, 0.4935], ["La", 0.9358, 0.1026, 0.9718], ["O", 0.9809, 0.0916, 0.1761], ["O", 0.7315, 0.9542, 0.5449], ["O", 0.4806, 0.8997, 0.1273], ["O", 0.3009, 0.4076, 0.3929], ["O", 0.0741, 0.8976, 0.3188], ["In", 0.8772, 0.2279, 0.24], ["O", 0.6532, 0.7721, 0.7108], ["La", 0.1399, 0.7281, 0.0047], ["O", 0.8455, 0.1373, 0.396], ["In", 0.0107, 0.2468, 0.7228], ["O", 0.0781, 0.1198, 0.8307], ["In", 0.6482, 0.4629, 0.3478], ["In", 0.4198, 0.7667, 0.0224], ["La", 0.2413, 0.9759, 0.2541], ["La", 0.3006, 0.0422, 0.9075], ["O", 0.6037, 0.2411, 0.3889], ["In", 0.7811, 0.7322, 0.348], ["O", 0.5246, 0.4151, 0.2219], ["O", 0.7533, 0.6719, 0.5159], ["La", 0.5563, 0.5819, 0.7303], ["La", 0.6497, 0.0373, 0.3658], ["In", 0.6044, 0.8041, 0.5408], ["La", 0.4002, 0.243, 0.3125], ["O", 0.0953, 0.533, 0.5129], ["O", 0.0385, 0.8896, 0.9304], ["O", 0.2812, 0.8822, 0.4529], ["O", 0.3029, 0.8248, 0.8965], ["O", 0.297, 0.6485, 0.3675], ["O", 0.7167, 0.5022, 0.7989], ["O", 0.3861, 0.2094, 0.547], ["O", 0.3355, 0.4822, 0.9896], ["O", 0.1655, 0.7455, 0.6608], ["O", 0.4986, 0.9425, 0.6084], ["O", 0.4382, 0.0367, 0.355], ["La", 0.6941, 0.3022, 0.8261], ["In", 0.9028, 0.985, 0.4802], ["O", 0.2128, 0.0722, 0.0841], ["O", 0.2699, 0.7734, 0.1473], ["La", 0.4329, 0.7883, 0.3031], ["O", 0.3147, 0.2457, 0.8919], ["O", 0.9601, 0.3445, 0.5762], ["O", 0.0168, 0.3365, 0.2893], ["O", 0.4636, 0.6929, 0.5604], ["La", 0.1492, 0.3992, 0.9542], ["La", 0.3324, 0.3232, 0.7136], ["O", 0.928, 0.6015, 0.6781], ["O", 0.2761, 0.3242, 0.152], ["O", 0.8523, 0.8709, 0.7939], ["O", 0.1422, 0.3726, 0.7309], ["O", 0.7837, 0.413, 0.4515], ["O", 0.957, 0.1004, 0.6155], ["O", 0.1177, 0.5412, 0.1087], ["O", 0.0186, 0.282, 0.0494], ["O", 0.0723, 0.5703, 0.8636], ["O", 0.6879, 0.2014, 0.6367], ["In", 0.1322, 0.5654, 0.6893], ["In", 0.8747, 0.7968, 0.9611], ["O", 0.5275, 0.6697, 0.9136], ["O", 0.8135, 0.9334, 0.0581], ["O", 0.4726, 0.6483, 0.1588], ["O", 0.5906, 0.3659, 0.991], ["In", 0.3607, 0.0276, 0.5286], ["O", 0.9678, 0.8422, 0.5627], ["In", 0.9059, 0.5292, 0.5118], ["In", 0.832, 0.7556, 0.6581], ["La", 0.6216, 0.5638, 0.0559], ["In", 0.1312, 0.2149, 0.1727], ["O", 0.2063, 0.1656, 0.3356], ["O", 0.7231, 0.1329, 0.184], ["O", 0.9404, 0.6351, 0.361], ["O", 0.2647, 0.9938, 0.6936], ["In", 0.8916, 0.5205, 0.8381], ["O", 0.5056, 0.0164, 0.8732], ["O", 0.4865, 0.1822, 0.1148], ["La", 0.6142, 0.0192, 0.041], ["La", 0.3041, 0.5281, 0.1961], ["O", 0.7455, 0.1151, 0.893]]}, "structure_after_r2scan": {"lattice_angstrom": [[11.824, -0.07, 0.029], [-0.07, 11.092, -0.144], [0.029, -0.144, 11.967]], "sites_fractional": [["La", 0.1274, 0.7456, 0.4647], ["La", 0.9379, 0.5287, 0.1892], ["O", 0.5403, 0.4769, 0.4885], ["In", 0.916, 0.9093, 0.1985], ["In", 0.6396, 0.2747, 0.1277], ["O", 0.7973, 0.8981, 0.3211], ["La", 0.6727, 0.9918, 0.7305], ["In", 0.4189, 0.3536, 0.02], ["O", 0.8317, 0.6117, 0.975], ["O", 0.3049, 0.4837, 0.6457], ["La", 0.138, 0.3383, 0.4514], ["O", 0.8927, 0.3307, 0.8359], ["La", 0.0692, 0.932, 0.7343], ["In", 0.8292, 0.2452, 0.5332], ["O", 0.7941, 0.3602, 0.1658], ["O", 0.5973, 0.7995, 0.3739], ["O", 0.725, 0.5838, 0.2513], ["La", 0.3728, 0.8519, 0.7234], ["O", 0.9699, 0.7504, 0.122], ["O", 0.5122, 0.3529, 0.7228], ["In", 0.5498, 0.3015, 0.555], ["In", 0.3749, 0.5494, 0.4994], ["La", 0.9362, 0.1098, 0.9701], ["O", 0.9803, 0.0872, 0.1757], ["O", 0.7476, 0.9262, 0.5485], ["O", 0.4631, 0.9067, 0.095], ["O", 0.3026, 0.4156, 0.3783], ["O", 0.026, 0.9066, 0.3491], ["In", 0.8717, 0.2199, 0.2491], ["O", 0.6487, 0.7723, 0.7096], ["La", 0.1373, 0.7286, 0.008], ["O", 0.8424, 0.1298, 0.3971], ["In", 0.0044, 0.2491, 0.7206], ["O", 0.0626, 0.1191, 0.8274], ["In", 0.6489, 0.4418, 0.3498], ["In", 0.4109, 0.736, 0.0187], ["La", 0.1838, 0.9728, 0.2607], ["La", 0.3476, 0.0467, 0.9733], ["O", 0.5987, 0.2486, 0.3907], ["In", 0.7727, 0.7213, 0.3599], ["O", 0.535, 0.402, 0.2119], ["O", 0.7523, 0.6589, 0.5208], ["La", 0.5519, 0.5803, 0.751], ["La", 0.6476, 0.0344, 0.3865], ["In", 0.5935, 0.7822, 0.5438], ["La", 0.4036, 0.2432, 0.3007], ["O", 0.0995, 0.5406, 0.5161], ["O", 0.0356, 0.8857, 0.9265], ["O", 0.263, 0.9059, 0.4283], ["O", 0.3018, 0.8266, 0.9095], ["O", 0.3104, 0.6648, 0.3811], ["O", 0.722, 0.4992, 0.7721], ["O", 0.384, 0.2203, 0.5238], ["O", 0.3377, 0.5278, 0.9957], ["O", 0.1889, 0.7528, 0.668], ["O", 0.5095, 0.9553, 0.5831], ["O", 0.4485, 0.0353, 0.3431], ["La", 0.6884, 0.3017, 0.8197], ["In", 0.9096, 0.9727, 0.4744], ["O", 0.2131, 0.0796, 0.1011], ["O", 0.2572, 0.7738, 0.1604], ["La", 0.4244, 0.8192, 0.2888], ["O", 0.3203, 0.2573, 0.9037], ["O", 0.9656, 0.3538, 0.5779], ["O", 0.0189, 0.338, 0.2905], ["O", 0.4497, 0.6913, 0.6052], ["La", 0.157, 0.4025, 0.951], ["La", 0.3213, 0.2754, 0.7129], ["O", 0.9329, 0.6073, 0.6772], ["O", 0.2865, 0.3358, 0.1437], ["O", 0.8504, 0.8759, 0.7943], ["O", 0.1436, 0.3631, 0.7422], ["O", 0.7946, 0.4006, 0.4379], ["O", 0.9468, 0.1055, 0.6096], ["O", 0.1166, 0.5394, 0.1122], ["O", 0.0308, 0.2856, 0.0439], ["O", 0.0734, 0.5741, 0.8604], ["O", 0.6865, 0.2003, 0.6278], ["In", 0.1428, 0.5635, 0.6912], ["In", 0.8793, 0.792, 0.9512], ["O", 0.5504, 0.6766, 0.9267], ["O", 0.8096, 0.9237, 0.0537], ["O", 0.4752, 0.6541, 0.1651], ["O", 0.594, 0.3847, 0.983], ["In", 0.3633, 0.032, 0.5118], ["O", 0.9776, 0.8398, 0.5752], ["In", 0.9073, 0.5288, 0.5131], ["In", 0.8279, 0.7616, 0.6535], ["La", 0.6365, 0.5742, 0.0734], ["In", 0.1323, 0.2347, 0.1756], ["O", 0.2061, 0.1738, 0.3314], ["O", 0.71, 0.1187, 0.1903], ["O", 0.9405, 0.6344, 0.3662], ["O", 0.2762, 0.0264, 0.6764], ["In", 0.8923, 0.5216, 0.8276], ["O", 0.5127, 0.9881, 0.851], ["O", 0.49, 0.178, 0.0753], ["La", 0.6276, 0.9981, 0.0314], ["La", 0.2962, 0.5449, 0.2085], ["O", 0.7399, 0.1172, 0.9012]]}, "run_times": ["r²SCAN and HSE06 on the channel's crystal in our DFT code (4 atoms): 11 s on 16 vCPUs (Intel Xeon).", "melt, quench and vibrations of the glass with PET-MAD, 6 runs (100 atoms): 862 to 1,964 s each on 4 vCPUs (AMD EPYC, Intel Xeon).", "r²SCAN relaxation of the glass in our DFT code, 6 runs (100 atoms): 172 to 938 s each on 16 vCPUs (AMD EPYC, Intel Xeon).", "levels of the glass in our DFT code, once with HSE06 and twice with dielectric-dependent PBE0, 6 runs (100 atoms): 306 to 519 s each on 16 vCPUs (AMD EPYC, Intel Xeon).", "melt and quench of the insulator on the channel with PET-MAD, 10 runs (282 atoms): 583 to 1,349 s each on 16 vCPUs (AMD EPYC, Intel Xeon).", "r²SCAN relaxation of the stack in our DFT code, 10 runs (372 atoms): 438 to 1,055 s each on 16 vCPUs (AMD EPYC, Intel Xeon)."]}